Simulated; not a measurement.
{"formula": "LaPI", "space_group": "C2/m", "property": "effective masses", "method": {"name": "r²SCAN+rVV10 without spin–orbit coupling or phonons, as the bare bands' conductivity masses, averaged over each edge's carriers at 300 K", "program": "The DFT code and BoltzTraP2 26.3.1", "known_error": "In our tests against HSE06 with spin–orbit coupling, r²SCAN's mean masses were 8% off for the electrons of 12 semiconductors and 13% off for the holes of nine, which were mostly too light."}, "notes": ["The layers lie in the ab plane.", "A carrier's mass is the harmonic mean over directions.", "The distance to the next band is the least at one k-point, among the states within 0.1 eV of the edge.", "Values are capped at 50 mₑ. A heavier mass is only rough, and the interpolation's noise can make it far too light.", "Coordinates of k are in the reciprocal axes of the conventional cell.", "The remaining notes are on the crystal's structure and ground state.", "The gap in r²SCAN+rVV10 is typically 20 to 30% too narrow, by our tests."], "structure": {"cell": {"a": 7.808, "b": 4.956, "c": 11.431, "beta": 107.02}, "sites": [["La", "4i", 0.1678, 0, 0.3299], ["P", "4i", 0.4409, 0, 0.5761], ["I", "4i", 0.2574, 0, 0.8507]], "relaxed_in": "r²SCAN+rVV10", "starting_structure": "a calculated one from the Alexandria database"}, "values": {"electron_mass_mₑ": 1.4, "electron_masses_by_direction_mₑ": {"along b": 0.91, "at 16° from [10−1]": 1.3, "at 6° from [101]": 3.6}, "electron_mass_within_layers_mₑ": 1.1, "electron_density_of_states_mass_mₑ": 1.8, "effective_density_of_conduction_states_at_300_K_per_cm3": 5.8e+19, "conduction_bottom_at": "zone-boundary point k = (1, 0, −0.5)", "distance_to_the_next_conduction_band_eV": 0.3, "hole_mass_mₑ": 1.8, "hole_masses_by_direction_mₑ": {"along a": 0.81, "along b": 2.6, "normal to the ab plane": "over 50"}, "hole_mass_within_layers_mₑ": 1.2, "hole_density_of_states_mass_mₑ": 2.7, "effective_density_of_valence_states_at_300_K_per_cm3": 1.1e+20, "valence_top_at": "zone-boundary point k = (1, 0, 0)", "distance_to_the_next_valence_band_eV": 0.16}, "ground_state": {"method": "r²SCAN+rVV10", "program": "dft", "energy_above_hull_meV_per_atom": 70, "magnetic_order": "none"}, "notes_on_the_results": {"notes": ["Holes, whose edge lies at the zone-boundary point k = (1, 0, 0): 0.81 mₑ along a, 2.60 along b and 110 normal to the ab plane, with a harmonic mean of 1.84. Within the layers the mass runs from 0.81 mₑ along a to 2.60 along b, with a harmonic mean of 1.23. Their density-of-states mass, with all bands and valleys, is 2.75 mₑ. At the edge's own wavevector, the next band lies 0.22 eV lower. Among the states within 0.1 eV of the edge, that vertical distance falls to about 0.16 eV."]}, "run_times": {"this_property": ["r²SCAN+rVV10 single point with band energies (6 atoms, 42 k-points, bands at 86 k-points): 23 s on 4 vCPUs (Intel Xeon).", "r²SCAN+rVV10 single point with band energies, 4 runs (6 atoms, 42 k-points): from 12 s (bands at 282 k-points) to 20 s (bands at 320 k-points) on 16 vCPUs (Intel Xeon), summing to 64 s.", "BoltzTraP2, band interpolation and Boltzmann transport (6 atoms, 4 bands, 594 irreducible k-points): 8 s on 4 vCPUs (AMD EPYC).", "Together these used 19 vCPU-minutes."]}}